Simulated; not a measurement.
{"material": "amorphous Fe₇₀P₁₇C₇B₆", "nominal_atomic_percent": {"B": 6.0, "C": 7.0, "Fe": 70.0, "P": 17.0}, "how_its_cells_were_made": "The learned potential PET-OMat-S 1.0 cooled 4 melts of about 100 atoms (starting temperature 2200 to 2500 K) at 59 to 69 K/ps, with its pressure corrected to DFT's, to 45% of their starting temperature, and then to 300 K in a few ps. VASP, in r²SCAN at one k-point, with collinear spin from a ferromagnetic start, then relaxed each glass's atoms and volume at 0 K. So fast a quench leaves more disorder than a real glass has, and the composition may really crystallise or unmix.", "cell": "Number 1 of 4. One cell's values scatter about the glass's.", "atoms_in_the_cell": {"B": 6, "C": 7, "Fe": 68, "P": 16}, "structure": {"method": "A learned potential's quench, relaxed in r²SCAN by VASP.", "cubic_cell_side_angstrom": 10.196, "positions_angstrom": {"B": [[4.77, 0.06, 4.07], [1.51, 9.8, 1.85], [1.8, 7.67, 6.73], [5.46, 7.22, 3.71], [3.24, 4.72, 4.06], [8.72, 3.34, 8.66]], "C": [[2.15, 5.42, 1.8], [6.38, 5.96, 9.02], [1.74, 0.28, 0.48], [10.11, 2.65, 1.14], [9.34, 7.63, 7.77], [0.68, 1.63, 3.82], [7.58, 2.06, 5.88]], "Fe": [[8.83, 1.67, 4.43], [1.8, 2.17, 7.37], [6.5, 9.3, 0.22], [6.22, 1.43, 4.59], [1.03, 8.34, 4.77], [4.1, 1.54, 2.61], [4.82, 5.69, 4.98], [3.89, 8.39, 4.69], [8.01, 7.96, 6.35], [4.06, 3.15, 8.24], [5.3, 9.71, 6.29], [1.42, 1.66, 1.93], [4.56, 5.48, 8.5], [2.45, 0.21, 3.83], [0.36, 2.11, 9.55], [7.29, 3.3, 2.84], [9.2, 2.63, 6.87], [9.92, 3.16, 2.94], [2.15, 2.78, 4.3], [8.49, 9.05, 8.71], [7.97, 0.33, 6.5], [3.11, 3.71, 2.16], [2.32, 6.33, 5.13], [6.66, 9.09, 4.26], [4.8, 3.36, 4.02], [7.1, 3.82, 5.22], [0.6, 7.46, 9.15], [8.55, 7.66, 0.59], [8.73, 3.66, 0.38], [9.42, 4.38, 4.88], [10.02, 9.65, 0.46], [5.44, 1.46, 9.56], [4.63, 8.86, 2.45], [0.73, 0.8, 5.64], [5.1, 6.98, 0.36], [3.94, 7.32, 6.92], [0.06, 6.38, 6.62], [0.16, 4.52, 8.51], [0.83, 6.92, 1.7], [6.21, 7.84, 8.41], [3.06, 5.52, 0.17], [7.08, 5.47, 0.58], [10.1, 0.02, 3.1], [1.28, 4.92, 3.38], [4.98, 3.9, 0.61], [4.27, 9.27, 8.84], [6.49, 5.78, 7.03], [3.67, 6.46, 2.63], [3.81, 1.43, 5.49], [2.67, 9.57, 6.5], [5.81, 5.25, 2.73], [6.07, 1.99, 7.06], [8.92, 7.97, 3.36], [6.32, 0.59, 2.31], [8.78, 5.51, 2.45], [6.73, 7.51, 2.15], [8.09, 1.41, 9.11], [1.65, 9.92, 8.8], [0.97, 4.22, 0.9], [2.98, 1.75, 10.14], [2.53, 8.51, 0.56], [0.18, 8.94, 6.97], [8.35, 6.29, 8.64], [7.43, 6.25, 4.42], [6.65, 3.88, 8.83], [3.14, 4.14, 6.08], [8.72, 1.39, 1.51], [2.16, 5.7, 7.71]], "P": [[10.12, 6.4, 4.27], [8.5, 4.84, 6.91], [2.14, 3.73, 9.24], [3.82, 0.99, 7.79], [4.4, 0.03, 0.75], [2.33, 8.33, 2.9], [5.29, 4.04, 6.59], [8.13, 9.46, 1.95], [5.88, 7.53, 5.79], [9.61, 5.72, 0.22], [6.51, 10.16, 8.22], [9.18, 9.43, 5.02], [6.86, 2.53, 0.69], [0.91, 4.07, 6.31], [9.93, 0.67, 7.91], [3.11, 7.36, 8.99]]}}, "density": {"method": "The volume that VASP's r²SCAN gave after the learned potential's quench.", "known_error": "Against 31 measured amorphous metals it was 3% high on average, and its root-mean-square error in a change was 9%.", "g_per_cm3": 6.96}}